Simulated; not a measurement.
{"formula": "NiMnSc2O6", "space_group": "P2_1/c", "property": "quasiparticle band gap", "method": {"name": "G₀W₀ from r²SCAN, without phonons or spin–orbit coupling, but for the values that name the coupling", "program": "VASP 6.6.1", "known_error": "In our tests on 16 magnetic insulators of 3d metals, G₀W₀ from r²SCAN missed the measured gap, mostly an optical one, by 0.35 eV on average and by 1.1 at worst, and was usually too narrow."}, "notes": ["The least direct gap is taken within one spin.", "Excitations within a partly filled d shell can absorb light far below this gap.", "VASP gives the quasiparticle levels, in the ground state's magnetic order, and our own scripts extrapolate them in k-points and basis and interpolate them between k-points.", "Coordinates of k are in the reciprocal axes of the conventional cell.", "The remaining notes are on the crystal's structure and ground state.", "r²SCAN+U can choose the wrong magnetic order, or give one to a crystal that really has none."], "caution": "Some of these results are doubtful; see the notes after them.", "structure": {"cell": {"a": 4.997, "b": 5.346, "c": 8.85, "beta": 123.5}, "sites": [["Ni", "2a", 0, 0, 0], ["Mn", "2d", 0.5, 0, 0.5], ["Sc", "4e", 0.2184, 0.0749, 0.7458], ["O", "4e", 0.1305, 0.1824, 0.4359], ["O", "4e", 0.2486, 0.7024, 0.4241], ["O", "4e", 0.3997, 0.0597, 0.2608]], "relaxed_in": "r²SCAN+U (U = 2.4 eV on Ni and 1.7 eV on Mn)", "starting_structure": "a calculated one from the Materials Project"}, "values": {"band_gap_eV": 2.83, "gap_type": "indirect", "valence_top_at": "zone-boundary point k = (0.5, 0, 0)", "conduction_bottom_at": "zone-boundary point k = (0.5, 0.5, −0.5)", "least_direct_gap_eV": 2.99, "least_direct_gap_at": "zone-boundary point k = (0.5, 0, 0)", "numerical_error_eV": 0.15, "band_gap_with_spin_orbit_eV": 2.82, "band_gap_in_r²SCAN_eV": 1.83, "distance_between_the_two_spins'_valence_tops_eV": 0.21, "distance_between_the_two_spins'_conduction_bottoms_eV": 0.05, "quasiparticle_weight_at_valence_top": 0.71, "quasiparticle_weight_at_conduction_bottom": 0.71}, "ground_state": {"method": "r²SCAN+U", "program": "our DFT code", "energy_above_hull_meV_per_atom": 22, "band_gap_eV": 2.14, "magnetic_order": "ferromagnetic"}, "notes_on_the_results": {"notes": ["The d orbitals of Mn and Ni are filled as in the ground state, but neither r²SCAN nor G₀W₀ has a U.", "Both edges belong to the majority spin.", "The valence top of the majority spin lies 0.21 eV above the other spin's, and the conduction bottom of the majority spin lies 0.05 eV below the other spin's. So either spin may have the conduction bottom, whichever is named here. The two bottoms lie 0.65 eV apart in r²SCAN+U and 0.09 eV apart in r²SCAN (with the other spin's lower).", "By their charge within the atoms' spheres, the states at the top are 45% O p and 43% Ni d, and those at the bottom 54% Mn d and 20% O p. In these runs r²SCAN's own gap is 1.83 eV, and these two states lie 1.93 eV apart in it. The electrons' permittivity ε∞, in the RPA on r²SCAN's orbitals, is 6.3 on the finest mesh. The quasiparticles' weights Z are 0.71 at the top and 0.71 at the bottom.", "Convergence: meshes of 8 and 12 k-points, with the screening and the empty bands cut off at 100 eV, put the two edge states 3.15 eV apart. Extrapolating the mesh changes that by 0.00 eV, and extrapolating the basis by −0.33 eV. These steps are numerical, and only their sum is G₀W₀'s gap. The basis's effect was found on a coarse mesh, with cutoffs of up to 400 eV, and carried to these states by a fit on their orbitals. The gap's numerical error is about ±0.15 eV, mostly from the basis. The error of the conduction bottoms' distance is about ±0.11 eV.", "With spin–orbit coupling and the spins along c, the gap is 2.82 eV and the two spins' conduction bottoms lie 0.05 eV apart. The shifts are those of like states in PBEsol+U, at the edges' k-points and others near them in energy. They are found in a fixed potential, so any reordering of the d orbitals is left out. Self-consistent r²SCAN+U was tried first, but didn't finish, or didn't reach this state or find its like levels."]}, "run_times": {"this_property": ["Our DFT code, r²SCAN+U single point with band energies (20 atoms, 192 k-points, bands at 4 k-points, spin-polarised): 63 s on 4 vCPUs (Intel Xeon Platinum 8488C)."]}}